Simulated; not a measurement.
{"formula": "KGdGeSe4", "space_group": "P2_1", "property": "magnetic ground state among collinear orders", "method": {"name": "r²SCAN+rVV10", "program": "dft", "known_error": "On compounds whose moments are Gd's in our tests, it told rightly whether a magnet has a net moment or is an antiferromagnet in 74 of 88, and gave a net moment to 14 of the 68 antiferromagnets. Its competing phases and elements may have used any of our builds. Put on one zero, their energies agreed within 0.13 meV per atom in nine of ten, but about one magnetic run in fifty ended in another state."}, "notes": ["The moments are spins alone, and a site's is that within a sphere whose radius is about 0.4 of its atom's shortest bond.", "The gap in r²SCAN+rVV10 is typically 20 to 30% too narrow, by our tests."], "caution": "Some of these results are doubtful; see the notes after them.", "structure": {"cell": {"a": 6.752, "b": 6.983, "c": 8.825, "beta": 107.96}, "sites": [["K", "2a", 0.2509, 0, 0.4398], ["Gd", "2a", 0.2685, 0.994, 0.9465], ["Ge", "2a", 0.2802, 0.529, 0.1784], ["Se", "2a", 0.0658, 0.5943, 0.9183], ["Se", "2a", 0.0787, 0.533, 0.349], ["Se", "2a", 0.4638, 0.2709, 0.7723], ["Se", "2a", 0.4904, 0.2536, 0.2118]], "relaxed_in": "r²SCAN+rVV10", "starting_structure": "a calculated one from the Open Quantum Materials Database"}, "values": {"magnetic_order": "antiferromagnetic", "kind_of_order_is_decided_in_this_method": false, "net_moment_μB_per_formula_unit": 0.0, "site_moments_μB": {"Gd": [7.0, -7.0]}, "list_of_orders": [{"order": "the ground state's order (spins opposed in all of the Gd–Gd pairs at 4.59 Å, all at 5.32 Å, none at 6.75 Å and all at 8.36 Å)", "energy_meV_per_magnetic_atom": -0.2}, {"order": "spins opposed in half of the Gd–Gd pairs at 4.59 Å, half at 5.32 Å, none at 6.75 Å and half at 8.36 Å", "energy_meV_per_magnetic_atom": -0.2}, {"order": "spins opposed in all of the Gd–Gd pairs at 4.59 Å, all at 5.32 Å, none at 6.75 Å and none at 8.36 Å", "energy_meV_per_magnetic_atom": -0.1}, {"order": "spins opposed in none of the Gd–Gd pairs at 4.59 Å, all at 5.32 Å, all at 6.75 Å and none at 8.36 Å", "energy_meV_per_magnetic_atom": -0.1}, {"order": "parallel spins", "energy_meV_per_magnetic_atom": 0}]}, "ground_state": {"method": "r²SCAN+rVV10", "program": "dft", "energy_above_hull_meV_per_atom": 0}, "notes_on_the_results": {"notes": ["By their coarse meshes of k-points, the list's energies can be several meV off.", "The lowest orders that were compared lie within 1 meV per magnetic atom of each other, so in this method the crystal would order only below about 10 K, if at all, unless other pairs of spins couple more strongly.", "The magnetic order is undecided, since the lowest states are too close to rank with confidence. One of them has a net moment of 7.0 μB per formula unit, and the values are for another. Spins are opposed in all of the Gd–Gd pairs at 4.59 Å and in all at 5.32 Å. The spins form alternating (010) layers, 3.5 Å apart.", "This is the lowest state found from ten collinear starts. The list's distances and energies, per Gd, are from rougher runs with fewer k-points, on the structure relaxed from parallel spins. With the full k-points, and relaxed only where that promised a gain, this state lies 0.2 meV per Gd below parallel spins. Relaxing this order promised next to no gain, so its structure is the one to which the parallel start relaxed. The gap depends on the order: in r²SCAN+rVV10 and on the same k-points, another state, with a net moment of 7.0 μB per formula unit, has a gap that is 0.05 eV narrower. The list leaves out further states, from −0.1 up."]}}